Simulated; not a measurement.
{"formula": "Rb2USe2S2", "space_group": "Immm", "property": "orbital make-up of the electronic states", "method": {"name": "r²SCAN+rVV10, with Löwdin's projections of the states", "program": "our DFT code", "known_error": "In our tests on 61 crystals, our DFT code and VASP agreed within 0.05 eV on a centre and 1 point on a share nine times in ten, but another choice of orbitals often changes a share by 10 to 60% of itself, and typically moves a centre by 0.1 eV, or by 0.3 for an early metal's d and 0.7 for a metal's p."}, "notes": ["Our DFT code projects the states on free atoms' orbitals, made orthogonal by Löwdin's method, and our own script averages over energy, so counts and shares are approximate.", "A shell's centre is the mean energy of the middle 80% of its filled states, over all its element's atoms, and its marks are the means around their 10% and 90% points. Its count includes its share of the bonds, so a formally empty shell has one too.", "Energies are from the valence-band top, and states are counted down to −12 eV, or −17 for Rb 4p, U 6d, Se 4p and S 3p. A shell may have gaps between its marks, so its centre is a mean and needn't be a level. Weight in a distant band can pull a mark far out, and the centre too.", "In reality the 5f states of U are much changed by spin–orbit coupling and by correlation, which are left out, so their figures are only a rough guide.", "The shares of the highest filled and the lowest empty state are means over any states that are degenerate with them. Those within 0.3 eV can differ, since a flatter band nearby can outweigh that state.", "The rest of the states lies in shells that aren't named, such as most elements' outer s, or in no orbital, as between the atoms. Most metals' empty p shells aren't projected on, so their neighbours' counts and shares take in part of that weight.", "The d shell of U is wide enough to take in part of the neighbours' states, so its weight in the filled states can be too high.", "These states are calculated without spin–orbit coupling, which would split Rb 4p and Se 4p, and could mix or swap the make-up of the band edges.", "The remaining notes are on the crystal's structure and ground state.", "The ground state's two gaps alone don't show whether spin–orbit coupling has inverted the bands.", "With spin–orbit coupling a gap in r²SCAN+rVV10 is usually too narrow, unless the bands are inverted, so it needn't be nearer the real one than the gap without."], "caution": "The crystal's structure or ground state is in some doubt; see the notes after the results.", "structure": {"cell": {"a": 4.213, "b": 7.128, "c": 14.601}, "sites": [["Rb", "4i", 0, 0, 0.3385], ["U", "2b", 0, 0.5, 0.5], ["Se", "4g", 0, 0.2515, 0], ["S", "4j", 0.5, 0, 0.1658]], "relaxed_in": "r²SCAN+rVV10", "starting_structure": "a calculated one from the Alexandria database"}, "values": {"filled_shells": {"Rb 4p": {"electrons_per_atom": 6.0, "centre_eV": -10.52, "lower_mark_eV": -10.9, "upper_mark_eV": -10.3}, "U 6d": {"electrons_per_atom": 2.9, "centre_eV": null, "lower_mark_eV": null, "upper_mark_eV": -1.7}, "U 5f": {"electrons_per_atom": 2.8, "centre_eV": -1.34, "lower_mark_eV": -2.0, "upper_mark_eV": -0.9}, "Se 4p": {"electrons_per_atom": 4.5, "centre_eV": -1.89, "lower_mark_eV": -3.1, "upper_mark_eV": -0.5}, "S 3p": {"electrons_per_atom": 4.5, "centre_eV": -1.77, "lower_mark_eV": -2.9, "upper_mark_eV": -0.7}}, "shares_within_0.3_eV_of_the_valence_band_top_percent": {"Se 4p": 53, "S 3p": 43, "U 5f": 2, "the rest": 2}, "shares_within_0.3_eV_of_the_conduction_band_bottom_percent": {"U 5f": 96, "Se 4p": 2, "S 3p": 1, "the rest": 1}, "shares_of_the_highest_filled_state_percent": {"Se 4p": 55, "S 3p": 44, "the rest": 1}, "shares_of_the_lowest_empty_state_percent": {"U 5f": 97, "Se 4p": 1, "the rest": 2}}, "ground_state": {"method": "r²SCAN+rVV10", "program": "our DFT code", "energy_above_hull_meV_per_atom": 99, "magnetic_order": "none"}, "notes_on_the_results": {"notes": ["Part of U 6d lies far down, among the s bands, which pull its lower mark down to −12.0 eV, and can pull its centre too, which comes out at −4.18 eV, so neither is given as a value.", "The highest energy at which Rb 4p holds most of the states is −10.07 eV, and the next band begins 6.35 eV above that.", "The remaining notes are on the crystal's structure and ground state.", "At its size, the gap in r²SCAN+rVV10 is typically 20 to 40% too narrow, by our tests, and can be under half the real one."]}, "run_times": {"this_property": ["Our DFT code, r²SCAN+rVV10 single point with density of states (7 atoms, 7×7×7 k-mesh, 14×14×14 k-mesh for the density of states): 47 s on 16 vCPUs (Intel Xeon)."]}}